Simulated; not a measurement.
{"formula": "Sr2AlH7", "space_group": "C2/c", "property": "spin–orbit splittings at the band edges", "method": {"name": "r²SCAN with spin–orbit coupling", "program": "dft", "known_error": "In our tests on 11 semiconductors with no atom heavier than tellurium, r²SCAN's split-off energies were typically 5% under the measured ones (in Carrier and Wei, arXiv:cond-mat/0403409), while its gaps are usually too narrow, and its spin splittings have had only one test against measurement (Sakano et al., arXiv:1205.3005)."}, "notes": ["The bands, and so the gap, were made self-consistent with spin–orbit coupling, with no atom moved.", "The crystal has an inversion, which with time reversal keeps every level twofold, so no band's spins are split.", "Coordinates of k are in the reciprocal axes of the conventional cell.", "The remaining notes are on the crystal's structure and ground state.", "The gap in r²SCAN is typically 20 to 30% too narrow, by our tests."], "structure": {"cell": {"a": 13.544, "b": 9.74, "c": 7.99, "beta": 115.17}, "sites": [["Sr", "8f", 0.0939, 0.1701, 0.0214], ["Sr", "8f", 0.1388, 0.4285, 0.4769], ["Al", "8f", 0.1723, 0.1477, 0.6928], ["H", "8f", 0.0587, 0.399, 0.1274], ["H", "8f", 0.0744, 0.0413, 0.7059], ["H", "8f", 0.0893, 0.1709, 0.4596], ["H", "8f", 0.0967, 0.2882, 0.7269], ["H", "8f", 0.2339, 0.2426, 0.3305], ["H", "8f", 0.2391, 0.0045, 0.6671], ["H", "8f", 0.2489, 0.3581, 0.0736]], "relaxed_in": "r²SCAN", "starting_structure": "a calculated one from the Materials Project"}, "values": {"r²SCAN_gap_without_the_coupling_eV": 3.59, "r²SCAN_gap_with_the_coupling_eV": 3.58, "valence_top_at": "near k = (0.25, 0, −0.46)", "conduction_bottom_at": "near k = (0, 0.58, 0)", "valence_spin_splitting_meV": 0, "valence_spin_splitting_coefficient_α_eV_Å": 0, "conduction_spin_splitting_meV": 0, "conduction_spin_splitting_coefficient_α_eV_Å": 0}, "ground_state": {"method": "r²SCAN", "program": "dft", "energy_above_hull_meV_per_atom": 0, "magnetic_order": "none"}, "notes_on_the_results": {"notes": ["Without the coupling, neither edge is a threefold level that lies clear of the other bands, so no split-off energy is given."]}, "run_times": {"this_property": ["r²SCAN+SOC single point with band energies (40 atoms, 24 k-points, with a search for the band edges over many further k-points): 29 s on 16 vCPUs (Intel Xeon)."]}}